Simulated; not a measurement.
{"formula": "BaSrCoWO6", "space_group": "R3m", "property": "band gap and magnetic moments under pressure", "method": {"name": "r²SCAN+U (U = 2.3 eV on Co and 3 eV on W), from cells of slightly less and more volume with the shape and atoms relaxed, at 0 K", "program": "dft", "known_error": "In our tests of r²SCAN on nine mostly stiff crystals without moments, the gap's dE/d ln V was on average 1.0 eV from the measured one and its dE/dP 7 meV per GPa, though a soft crystal's error per GPa can be many times that, and those tests say nothing of a magnet's slopes."}, "notes": ["The slopes leave out spin–orbit coupling, which can change them.", "The remaining notes are on the crystal's structure and ground state.", "In our tests on oxides, the gap in r²SCAN with a U missed measured ones by 0.5 eV on average, and was about as often too wide as too narrow.", "r²SCAN+U can choose the wrong magnetic order, or give one to a crystal that really has none.", "With a U, an order of the d orbitals can distort a crystal far more than it really does."], "caution": "Some of these results are doubtful; see the notes after them.", "values": {"gap_slope_with_pressure_meV_per_GPa": null, "gap_slope_with_log_volume_eV": null, "least_direct_gap_slope_with_log_volume_eV": null, "log_moment_slope_with_log_volume": null, "hydrostatic_bulk_modulus_GPa": null}, "structure": {"cell": {"a": 5.68, "c": 13.939}, "sites": [["Ba", "3a", 0, 0, 0], ["Sr", "3a", 0, 0, 0.4983], ["Co", "3a", 0, 0, 0.7494], ["W", "3a", 0, 0, 0.2495], ["O", "9b", 0.1591, 0.8409, 0.3295], ["O", "9b", 0.1741, 0.8259, 0.8365]], "relaxed_in": "r²SCAN+U (U = 2.3 eV on Co and 3 eV on W)", "starting_structure": "a calculated one from the Materials Project"}, "ground_state": {"method": "r²SCAN+U", "program": "dft", "energy_above_hull_meV_per_atom": 12, "band_gap_eV": 2.54, "band_gap_with_spin_orbit_eV": 2.53, "magnetic_order": "antiferromagnetic"}, "notes_on_the_results": {"notes": ["Under pressure the cell's shape doesn't follow smoothly, so the numbers that follow may be far off, and don't count as results. With 2% less and more volume (steps of 0.02 in ln V), and the shape and atoms relaxed, in the same magnetic order, the pressure changes by +3.03 and −2.80 GPa, which is a bulk modulus of 146 GPa. Each 1% of volume changes a by 0.34% and c by 0.32%. The r²SCAN+U gap changes by −38 meV when squeezed and by +123 meV when stretched. Those make no single slope. The squeezed side alone gives a dE/d ln V of 1.90 eV and the stretched side 6.13, and neither counts as a result. The least direct gap changes by −84 meV when squeezed and by +77 meV when stretched, so its dE/d ln V is 4.03 eV and its dE/dP is −27.7 meV per GPa. The integral of the spin density's size, which is 0.30 μB per atom, changes by −0.03% when squeezed and by −0.01% when stretched, so d ln m/d ln V is 0.01.", "Its elastic constants didn't settle whether the structure is mechanically stable, and these results are for it with its symmetry kept.", "The remaining notes are on the crystal's structure and ground state.", "The crystal's structure is within 0.1 Å of space group F-43m.", "The crystal's relaxation began in space group F-43m with 10 atoms in the primitive cell, and didn't keep that symmetry."]}, "run_times": {"this_property": ["r²SCAN+U relaxation in a fixed cell, 9 runs (20 atoms, 160 k-points, spin-polarised): from 49 s (1 step) to 4.9 min (7 steps) on 16 vCPUs (AMD EPYC), summing to 26 min.", "r²SCAN+U single point with band energies, 3 runs (20 atoms, 160 k-points, spin-polarised): from 46 s (bands at 50 k-points) to 59 s (bands at 43 k-points) on 16 vCPUs (AMD EPYC), summing to 2.5 min.", "Together these used 7.5 vCPU-hours."]}}